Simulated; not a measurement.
{"formula": "V7Fe", "space_group": "I4/mmm", "property": "magnetic ground state among collinear orders", "method": {"name": "r²SCAN", "program": "dft", "known_error": "On metals of V to Ni other than oxides and halides in our tests, it told rightly whether a magnet has a net moment or is an antiferromagnet in 82 of 96, made strong magnets' net moments 14% too large on average, and gave moments to 13 of 22 that have no magnetic order. Its competing phases and elements may have used any of our builds. Put on one zero, their energies agreed within 0.13 meV per atom in nine of ten, but about one magnetic run in fifty ended in another state."}, "notes": ["The moments are spins alone, and a site's is that within a sphere whose radius is about 0.4 of its atom's shortest bond.", "A label such as V1 counts that element's sites, in the structure's order.", "r²SCAN puts the magnetic metals Cr, Fe and Co too low in energy beside many of their compounds, so one that has been made can seem unstable, most of all where that element is among its competing phases.", "Plain r²SCAN's moments in the antiferromagnetic metals that we tested were about right where the measured ones are large, but 1 to 2 μB too high where those are about 2 μB or less. Plain r²SCAN also gives moments, small or large, to many metals that have no magnetic order."], "caution": "Some of these results are doubtful; see the notes after them.", "structure": {"cell": {"a": 4.167, "c": 11.82}, "sites": [["V", "2a", 0, 0, 0], ["V", "4e", 0, 0, 0.247], ["V", "8g", 0, 0.5, 0.1229], ["Fe", "2b", 0, 0, 0.5]], "relaxed_in": "r²SCAN", "starting_structure": "a calculated one from the Alexandria database"}, "values": {"magnetic_order": "antiferromagnetic", "kind_of_order_is_decided_in_this_method": true, "net_moment_μB_per_formula_unit": 0.0, "site_moments_μB": {"V1": [0.69, -0.69], "V2": [0.05, -0.05], "V3": [0.41, -0.41], "Fe": [1.39, -1.39]}, "list_of_orders": [{"order": "the ground state's order (spins opposed in all of the Fe–V1 pairs at 5.92 Å)", "energy_meV_per_magnetic_atom": -7.9}, {"order": "parallel spins on Fe with V3 opposed (0.4 μB on V)", "energy_meV_per_magnetic_atom": 0}, {"order": "no moments", "energy_meV_per_magnetic_atom": 8.9}]}, "ground_state": {"method": "r²SCAN", "program": "dft", "energy_above_hull_meV_per_atom": 7}, "notes_on_the_results": {"notes": ["By their coarse meshes of k-points, the list's energies can be several meV off.", "Spins are parallel out to 5.89 Å, and opposed in all of the Fe–V1 pairs at 5.91 Å and in none at 6.59 Å. That leaves out the V atoms with smaller moments. The spins form alternating (001) layers, 5.9 Å apart.", "This is the lowest state found from 21 collinear starts. The list's distances and energies, per magnetic atom, are from rougher runs with fewer k-points, on the structure relaxed from parallel spins. With the two compared states relaxed and with the full k-points, this state lies 10.3 meV per magnetic atom below the state whose large Fe spins are parallel. The atoms that count as magnetic here are 1/7 of the V and all of the Fe."]}}